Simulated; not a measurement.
{"formula": "RbK4CuO2Se", "space_group": "P4/mmm", "property": "electric field gradients and quadrupole couplings", "method": {"name": "r²SCAN+rVV10", "program": "dft", "known_error": "In our tests on 74 crystals, 83 quadrupole couplings of various elements lay typically 10% from the measured ones, and within 25% four times in five, though small ones can be far off."}, "notes": ["The gradients are for atoms at rest. Vzz is the tensor's principal value of largest size. A coupling is the size of eQVzz/h, for the isotope's tabulated quadrupole moment Q (Stone, IAEA, INDC(NDS)-0833, 2021).", "The remaining notes are on the crystal's structure and ground state.", "r²SCAN+rVV10 puts Cu's and Ag's filled d levels too high, so such a compound's gap is typically 0.6 to 1.1 eV too narrow, and can close."], "values": {"sites": {"Rb": {"Vzz_1e21_V_per_m2": -9.02, "asymmetry": 0.0, "isotope": "87Rb", "quadrupole_coupling_size_MHz": 29.1, "highest_NQR_line_MHz": 14.6}, "K": {"Vzz_1e21_V_per_m2": -5.71, "asymmetry": 0.09, "isotope": "39K", "quadrupole_coupling_size_MHz": 8.33, "highest_NQR_line_MHz": 4.17}, "Cu": {"Vzz_1e21_V_per_m2": -9.84, "asymmetry": 0.0, "Vzz_axis": "along c (towards a neighbouring O)", "isotope": "63Cu", "quadrupole_coupling_size_MHz": 52.4, "highest_NQR_line_MHz": 26.2}, "O": {"Vzz_1e21_V_per_m2": 5.3, "asymmetry": 0.0, "isotope": "17O", "quadrupole_coupling_size_MHz": 3.28, "highest_NQR_line_MHz": 0.985}, "Se": {"Vzz_1e21_V_per_m2": 2.32, "asymmetry": 0.0}}}, "structure": {"cell": {"a": 5.227, "c": 9.019}, "sites": [["Rb", "1a", 0, 0, 0], ["K", "4i", 0, 0.5, 0.2581], ["Cu", "1b", 0, 0, 0.5], ["O", "2g", 0, 0, 0.3028], ["Se", "1c", 0.5, 0.5, 0]], "relaxed_in": "r²SCAN+rVV10", "starting_structure": "a calculated one from the Open Quantum Materials Database"}, "ground_state": {"method": "r²SCAN+rVV10", "program": "dft", "energy_above_hull_meV_per_atom": 0, "magnetic_order": "none"}, "notes_on_the_results": {"notes": ["By Löwdin's projections, Cu's d orbitals hold 9.56 electrons, and dxy + dx²−y² − (dxz + dyz)/2 − dz² is +0.41, with z along the axis of Vzz. These counts move charge from anions to cations, so they compare only between sites with like neighbours, and to about 0.03 electron. A positive imbalance makes Vzz more positive, but uneven p orbitals, which aren't counted, often outweigh it."]}, "run_times": {"this_property": ["r²SCAN+rVV10 single point with electric field gradients (9 atoms, 150 k-points): 12 s on 4 vCPUs (AMD EPYC).", "r²SCAN+rVV10 single point (9 atoms, 150 k-points): 16 s on 4 vCPUs (AMD EPYC).", "Together these used 1.9 vCPU-minutes."]}}